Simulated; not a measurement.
{"formula": "SrBiMnFeO6", "space_group": "R3", "property": "band gap", "method": {"name": "HSE06, without phonons or spin–orbit coupling, but for the values that name the coupling", "program": "dft", "known_error": "In our tests on 44 magnetic insulators of 3d metals, HSE06 missed the measured gap, mostly an edge of absorption, by 0.7 eV on average, and was usually too wide."}, "notes": ["The least direct gap is taken within one spin.", "That is with the moments along c, and is only an estimate, since a magnet's band edges may be other states in the two methods.", "Coordinates of k are in the reciprocal axes of the conventional cell.", "The remaining notes are on the crystal's structure and ground state.", "r²SCAN+U can choose the wrong magnetic order, or give one to a crystal that really has none."], "structure": {"cell": {"a": 5.507, "c": 13.349}, "sites": [["Sr", "3a", 0, 0, 0], ["Bi", "3a", 0, 0, 0.4788], ["Mn", "3a", 0, 0, 0.2518], ["Fe", "3a", 0, 0, 0.7533], ["O", "9b", 0.0214, 0.554, 1.0109], ["O", "9b", 0.1139, 0.3425, 0.8399]], "relaxed_in": "r²SCAN+U (U = 1.7 eV on Mn and 2.5 eV on Fe)", "starting_structure": "a calculated one from the Materials Project"}, "values": {"band_gap_eV": 2.45, "gap_type": "indirect", "valence_top_at": "zone-boundary point k = (0.5, 0, 0.5)", "conduction_bottom_at": "zone-boundary point k = (0, 0.5, 1)", "least_direct_gap_eV": 2.66, "least_direct_gap_at": "zone-boundary point k = (0, 0.5, 1)", "band_gap_with_spin_orbit_eV": 2.43, "sizes_of_the_largest_moments_within_atomic_spheres_μB": {"Fe": 3.98, "Mn": 2.75}}, "ground_state": {"method": "r²SCAN+U", "program": "dft", "energy_above_hull_meV_per_atom": 8, "band_gap_eV": 1.52, "band_gap_with_spin_orbit_eV": 1.5, "magnetic_order": "ferromagnetic"}, "notes_on_the_results": {"notes": ["Both edges belong to the majority spin.", "The gap with spin–orbit coupling is HSE06's, less the 0.02 eV that the coupling takes from the gap in r²SCAN+U on this structure."]}, "run_times": {"this_property": ["HSE06 single point (10 atoms, 4×4×4 k-mesh, spin-polarised): 26 s on 16 vCPUs (Intel Xeon)."]}}